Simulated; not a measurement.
{"formula": "Ca3CuAl3Ge2", "space_group": "P-62m", "property": "electric field gradients and quadrupole couplings", "method": {"name": "r²SCAN", "program": "dft", "known_error": "In our tests on 74 crystals, 83 quadrupole couplings of various elements lay typically 10% from the measured ones, and within 25% four times in five, though small ones can be far off."}, "notes": ["The gradients are for atoms at rest. Vzz is the tensor's principal value of largest size. A coupling is the size of eQVzz/h, for the isotope's tabulated quadrupole moment Q (Stone, IAEA, INDC(NDS)-0833, 2021)."], "caution": "Some of these results are doubtful; see the notes after them.", "values": {"sites": {"Ca": {"Vzz_1e21_V_per_m2": -0.82, "asymmetry": 0.94, "isotope": "43Ca", "quadrupole_coupling_size_MHz": 0.805, "highest_NQR_line_MHz": 0.156}, "Cu": {"Vzz_1e21_V_per_m2": 1.37, "asymmetry": 0.0, "Vzz_axis": "along c", "isotope": "63Cu", "quadrupole_coupling_size_MHz": 7.3, "highest_NQR_line_MHz": 3.65}, "Al": {"Vzz_1e21_V_per_m2": -1.24, "asymmetry": 0.19, "isotope": "27Al", "quadrupole_coupling_size_MHz": 4.38, "highest_NQR_line_MHz": 1.31}, "Ge": {"Vzz_1e21_V_per_m2": -14.2, "asymmetry": 0.0, "isotope": "73Ge", "quadrupole_coupling_size_MHz": 67.2, "highest_NQR_line_MHz": 11.2}}}, "structure": {"cell": {"a": 6.959, "c": 4.341}, "sites": [["Ca", "3f", 0.4199, 0, 0], ["Cu", "1a", 0, 0, 0], ["Al", "3g", 0.7678, 0, 0.5], ["Ge", "2d", "1/3", "2/3", 0.5]], "relaxed_in": "r²SCAN", "starting_structure": "a calculated one from the Alexandria database"}, "ground_state": {"method": "r²SCAN", "program": "dft", "energy_above_hull_meV_per_atom": 7, "magnetic_order": "none"}, "notes_on_the_results": {"notes": ["At Cu, a coarser mesh of k-points changes the gradient by 6%.", "By Löwdin's projections, Cu's d orbitals hold 9.68 electrons, and dxy + dx²−y² − (dxz + dyz)/2 − dz² is +0.06, with z along the axis of Vzz. These counts move charge from anions to cations, so they compare only between sites with like neighbours, and to about 0.03 electron. A positive imbalance makes Vzz more positive, but uneven p orbitals, which aren't counted, often outweigh it.", "At Ca, Al and Ge, a coarser mesh of k-points may change the gradient by up to a quarter, or by 0.04 × 10²¹ V/m² where it is small.", "Where the asymmetry is near 1, Vzz's sign and axis say little."]}, "run_times": {"this_property": ["r²SCAN single point with electric field gradients (9 atoms, 2,736 k-points): 20 s on 16 vCPUs (AMD EPYC).", "r²SCAN single point with electric field gradients (9 atoms, 1,215 k-points): 27 s on 4 vCPUs (AMD EPYC).", "r²SCAN single point (9 atoms, 588 k-points): 26 s on 4 vCPUs (AMD EPYC).", "Together these used 8.9 vCPU-minutes."]}}